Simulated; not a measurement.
{"formula": "C3H6K2N10O4", "space_group": "P-1", "property": "band gap", "method": {"name": "HSE06, without phonons or spin–orbit coupling, but for the values that name the coupling", "program": "dft", "known_error": "In our tests on crystals other than halides to which it gave 4 to 6 eV, HSE06 missed 14 measured band gaps by 0.4 eV on average, nearly always too narrow, and 28 edges of absorption by as much, either way."}, "notes": ["Coordinates of k are in the reciprocal axes of the conventional cell."], "structure": {"cell": {"a": 6.879, "b": 9.235, "c": 9.97, "alpha": 110.67, "beta": 108.36, "gamma": 97.03}, "sites": [["K", "2i", 0.0036, 0.1706, 0.1575], ["K", "2i", 0.4227, 0.6151, 0.687], ["C", "2i", 0.1673, 0.4002, 0.9138], ["C", "2i", 0.2913, 0.5634, 0.0118], ["C", "2i", 0.474, 0.7705, 0.2093], ["O", "2i", 0.1135, 0.3831, 0.6576], ["O", "2i", 0.1706, 0.8135, 0.6323], ["O", "2i", 0.2323, 0.4949, 0.3548], ["O", "2i", 0.3353, 0.0832, 0.0811], ["N", "2i", -0.0038, 0.1573, 0.8375], ["N", "2i", 0.0156, 0.8255, 0.2893], ["N", "2i", 0.0925, 0.3264, 0.7569], ["N", "2i", 0.1071, 0.2935, 0.9639], ["N", "2i", 0.3383, 0.6723, 0.96], ["N", "2i", 0.349, 0.1847, 0.4283], ["N", "2i", 0.3839, 0.1585, 0.5346], ["N", "2i", 0.3728, 0.6192, 0.1694], ["N", "2i", 0.4116, 0.1132, 0.6395], ["N", "2i", 0.4595, 0.8086, 0.0903], ["H", "2i", 0.0619, 0.7533, 0.5264], ["H", "2i", 0.1033, 0.5287, 0.3581], ["H", "2i", 0.2354, 0.9119, 0.6309], ["H", "2i", 0.2708, 0.5389, 0.2869], ["H", "2i", 0.3836, 0.1091, 0.0081], ["H", "2i", 0.4001, 0.9985, 0.097]], "relaxed_in": "r²SCAN+rVV10", "starting_structure": "a calculated one from the Materials Cloud three-dimensional crystals database, as copied in the data set Massive Atomic Diversity"}, "values": {"band_gap_eV": 4.08, "gap_type": "indirect, but nearly direct", "valence_top_at": "zone-boundary point k = (0.5, 0.5, −0.5)", "conduction_bottom_at": "zone-boundary point k = (0.5, 0, −0.5)", "least_direct_gap_eV": 4.1, "least_direct_gap_at": "zone-boundary point k = (0.5, −0.5, 0)", "band_gap_with_spin_orbit_eV": 4.08}, "ground_state": {"method": "r²SCAN+rVV10", "program": "dft", "energy_above_hull_meV_per_atom": 297, "band_gap_eV": 3.1, "magnetic_order": "none"}, "notes_on_the_results": {"notes": ["Spin–orbit coupling doesn't change the gap in r²SCAN on this structure, and so is taken not to change HSE06's."]}, "run_times": {"this_property": ["HSE06 single point with band energies (50 atoms, 12 k-points, bands at 7 k-points): 38 s on 16 vCPUs (AMD EPYC).", "r²SCAN single point, 2 runs (50 atoms): 14 s (36 k-points) and 24 s (80 k-points) on 16 vCPUs (AMD EPYC).", "r²SCAN single point with band energies, 2 runs (50 atoms, 36 k-points): 16 s (bands at 39 k-points) and 30 s (bands at 76 k-points) on 16 vCPUs (AMD EPYC).", "r²SCAN+SOC single point with band energies (50 atoms, 36 k-points, with a search for the band edges over many further k-points): 57 s on 16 vCPUs (AMD EPYC).", "Together these used 48 vCPU-minutes.", "Of these, the runs added for a study of the band edges with spin–orbit coupling (methods run: r²SCAN, r²SCAN+SOC) used 38 vCPU-minutes.", "A calculation may also rest on runs that weren't added for it."]}}